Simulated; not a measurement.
{"formula": "Sr3Al11", "space_group": "Immm", "property": "plasma frequency and Fermi velocity", "method": {"name": "r²SCAN", "program": "The DFT code and BoltzTraP2 26.3.1", "known_error": "In our tests on 28 metals, its plasma frequencies missed the measured ones by 13% in the median and were mostly too high, most of all in the magnets Fe and FeSn, at 1.7 and 2.6 times the measured."}, "notes": ["BoltzTraP2 interpolated the bands from 2022 irreducible k-points. The sums over the Fermi surface are at 300 K, without spin–orbit coupling. The plasma frequency is Drude's, unscreened. All electrons are taken to have one mean free path λ, which isn't calculated. Correlations that make electrons heavier are left out."], "values": {"plasma_frequency_eV": 4.32, "rms_fermi_velocity_1e5_m_per_s": 6.55, "resistivity_times_mean_free_path_1e-16_ohm_m2": 18.5, "lowest_plasma_frequency_eV": 3.71, "highest_plasma_frequency_eV": 4.98, "resistivity_times_mean_free_path_along_best_axis_1e-16_ohm_m2": 15.1, "resistivity_times_mean_free_path_along_worst_axis_1e-16_ohm_m2": 23.6}, "structure": {"cell": {"a": 4.488, "b": 10.275, "c": 13.217}, "sites": [["Sr", "2a", 0, 0, 0], ["Sr", "4i", 0, 0, 0.3108], ["Al", "2d", 0.5, 0, 0.5], ["Al", "4h", 0, 0.2093, 0.5], ["Al", "8l", 0, 0.2757, 0.1397], ["Al", "8l", 0, 0.3676, 0.3385]], "relaxed_in": "r²SCAN", "starting_structure": "a calculated one from the Open Quantum Materials Database"}, "ground_state": {"method": "r²SCAN", "program": "dft", "energy_above_hull_meV_per_atom": 66, "magnetic_order": "none"}, "notes_on_the_results": {"notes": ["The plasma frequency is 4.98 eV along c, 4.18 along a and 3.71 along b, with a root mean square of 4.32. On their own k-mesh, these sums have 0.36 states per eV and atom at the Fermi level.", "The resistivity times λ is 15.1 × 10⁻¹⁶ Ω m² along c, 18.8 along a and 23.6 along b, with a harmonic mean of 18.5."]}, "run_times": {"this_property": ["r²SCAN single point with band energies, 9 runs (14 atoms, 135 k-points): from 6 s (bands at 54 k-points) to 43 s (bands at 2,022 k-points) on 16 vCPUs (AMD EPYC), summing to 2.6 min.", "BoltzTraP2, band interpolation and Boltzmann transport, 5 runs (14 atoms, 6 bands): from 4 s (54 irreducible k-points) to 21 s (2,022 irreducible k-points) on 4 vCPUs (AMD EPYC), summing to 45 s.", "Together these used 44 vCPU-minutes."]}}